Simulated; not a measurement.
{"formula": "MnN", "space_group": "F-43m", "property": "surface energy and work function", "of": {"face": "(1 1 0)", "termination": "MnN, with MnN at 1.57 Å beneath it as cut"}, "method": {"name": "r²SCAN on a slab", "program": "dft", "known_error": "In our r²SCAN tests on four faces of Fe and Ni, work functions were 0.25 to 1.0 eV too low, and Fe's mean surface energy matched measurement; other magnets' are untested."}, "notes": ["The slab was started in the crystal's magnetic order, and no other was tried at the face.", "The surface stress is rough: in our test on one face of a metal, it went from 0.8 to 1.9 N/m with the mesh and the thickness.", "The moments are sizes, for each element's outermost atoms, however deep those lie. Each is within a sphere whose radius is about 0.4 of its atom's shortest bond, so a change in that bond at the face changes the value by that alone.", "The cut breaks 14.3 Mn–N (1.92 Å) bonds per nm², for the two new faces together.", "The slab is bare and stoichiometric. A learned potential (PET-OMat) chose its cut and starting positions, from which r²SCAN relaxed it. A reconstruction may have been missed, and no other thickness was tried.", "The remaining notes are on the crystal's structure and ground state.", "r²SCAN can give a metal moments that are too large, or that the real one lacks, and can choose the wrong order."], "caution": "The crystal's structure or ground state is in some doubt; see the notes after the results.", "structure": {"cell": {"a": 4.443}, "sites": [["Mn", "4a", 0, 0, 0], ["N", "4c", 0.25, 0.25, 0.25]], "relaxed_in": "r²SCAN", "starting_structure": "a calculated one from the Materials Project", "slab": {"atoms": 28, "thickness_A": 11.0, "surface_cell": {"a": 5.44, "b": 5.44, "gamma": 109.5}}}, "values": {"surface_energy_J_per_m2": 1.41, "work_function_eV": 4.51, "tensile_surface_stress_averaged_over_directions_N_per_m": 0.9, "outer_atoms_move_out_from_slab_middle_A": {"Mn": -0.2, "N": 0.02}, "moment_within_spheres_of_topmost_atoms_μB": {"Mn": 2.42}, "their_moment_within_spheres_in_the_crystal_μB": {"Mn": 2.84}}, "ground_state": {"method": "r²SCAN", "program": "dft", "energy_above_hull_meV_per_atom": 149, "magnetic_order": "antiferromagnetic"}, "notes_on_the_results": {"notes": ["The remaining notes are on the crystal's structure and ground state.", "The crystal lies 149 meV per atom above another structure of this formula, one from the Materials Project in space group Fm-3m.", "In its magnetic order, a distortion shifts atoms by up to 0.01 Å, which is averaged out in the structure that is given."]}, "run_times": {"this_property": ["The learned potential PET-OMat, first guess at the structure, which DFT may not use (4 atoms): 24 s on 4 vCPUs (AMD EPYC).", "The learned potential PET-OMat, screening and relaxations of candidate slabs, 3 runs (at most 96 atoms): from 29 s (1 face) to 2.1 min (7 faces) on 16 vCPUs (AMD EPYC), summing to 3.8 min.", "r²SCAN relaxation in a fixed cell (12 atoms, 144 k-points, spin-polarised, cell with vacuum, 5 steps): 4 s on one H100 GPU.", "r²SCAN relaxation in a fixed cell (28 atoms, 49 k-points, spin-polarised, cell with vacuum, 9 steps): 58 s on 16 vCPUs (AMD EPYC).", "r²SCAN single point, 3 runs (spin-polarised): from 33 s (12 atoms, 324 k-points, cell with vacuum) to 2.9 min (4 atoms, 4,200 k-points) on 4 vCPUs, summing to 4.1 min.", "r²SCAN single point (28 atoms, 100 k-points, spin-polarised, cell with vacuum): 52 s on 16 vCPUs (AMD EPYC).", "r²SCAN relaxation in a fixed cell, 3 runs (spin-polarised, cell with vacuum): from 93 s (20 atoms, 72 k-points, 7 steps) to 7.7 min (40 atoms, 36 k-points, 11 steps) on 16 vCPUs (Intel Xeon), summing to 14 min.", "r²SCAN single point, 5 runs (spin-polarised): from 50 s (8 atoms, 2,160 k-points) to 6.5 min (40 atoms, 81 k-points, cell with vacuum) on 16 vCPUs (Intel Xeon), summing to 12 min.", "r²SCAN single point (4 atoms, 4,860 k-points, spin-polarised): 2.7 min on 4 vCPUs (Intel Xeon).", "Together these used 8.9 vCPU-hours and 4 s of an H100.", "These runs were for 5 cuts of its faces together."]}}